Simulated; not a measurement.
{"formula": "YCo2AlC", "space_group": "Cmcm", "property": "relaxed structure and formation energy", "method": {"name": "r²SCAN", "program": "dft", "known_error": "On alloys and other crystals with few anions or none in our tests, it missed measured formation enthalpies by 0.05 eV per atom and volumes by 1.5% on average. Its competing phases and elements may have used any of our builds. Put on one zero, their energies agreed within 0.13 meV per atom in nine of ten, but about one magnetic run in fifty ended in another state."}, "notes": ["A learned potential took the relaxation's first steps, and DFT finished it. No distortion of lower symmetry was looked for, except any that an order of spins or orbitals brings, so the crystal may be unstable against one.", "The hull is built from a list of measured and predicted phases of these elements, in the same method. Most of those were relaxed by a learned potential and then loosely by DFT, which in a few left the potential's cell as it was.", "In our tests the cohesive energies of 22 transition metals missed by 0.4 eV per atom on average, and a compound carries its elements' errors in proportion.", "The states at the Fermi level are averaged over about 0.1 eV.", "Our list of phases has no other structure of this formula, so none was compared.", "r²SCAN puts the magnetic metals Cr, Fe and Co too low in energy beside many of their compounds, so one that has been made can seem unstable, most of all where that element is among its competing phases. In our tests, the formation energies of CoSb, Co₂P, Zr₂Co, HfCo₂, FeGe, FeSi and Cr₃Si lay about 0.1 to 0.2 eV per atom above measured ones, but those of Pt's alloys with Cr or Fe (CrPt₃, FePt, FePt₃ and Fe₃Pt) lay about as far below."], "values": {"formation_energy_eV_per_atom": -0.342, "energy_above_hull_meV_per_atom": 95, "cohesive_energy_eV_per_atom": 5.3, "band_gap_eV": 0.0, "states_at_fermi_level_per_eV_per_atom": 0.51, "unenhanced_sommerfeld_coefficient_mJ_per_K2_per_mol_of_atoms": 1.2, "density_g_per_cm3": 6.0, "volume_Å3_per_atom": 13.59, "magnetic_order": "none", "dimensions_of_bonding": 3, "is_polar": false, "nearest_neighbours_Å": {"Co–C": 1.73, "Co–Al": 2.4, "Y–C": 2.61}, "neighbours": {"Y": "4 C at 2.61 Å, 3 Al (1 at 2.95 and 2 at 3.00 Å), 10 Co (4 at 3.04, 4 at 3.22 and 2 at 3.28 Å) and 2 Y at 3.57 Å", "Co": "1 C at 1.73 Å, 3 Al (2 at 2.40 and 1 at 2.42 Å), 3 Co (1 at 2.58 and 2 at 2.81 Å) and 5 Y (2 at 3.04, 2 at 3.22 and 1 at 3.28 Å)", "Al": "6 Co (4 at 2.40 and 2 at 2.42 Å) and 3 Y (1 at 2.95 and 2 at 3.00 Å)", "C": "2 Co at 1.73 Å (180° apart) and 4 Y at 2.61 Å [CCo₂Y₄ octahedron, angles 86 to 94°]"}, "shortest_distances_of_other_pairs_Å": {"Al–Al": 3.81}, "lowest_mixture_of_other_formulas": [{"formula": "YCoC", "space_group": "P4_2/mmc", "share_of_atoms": 0.6, "formation_energy_eV_per_atom": -0.37, "structure_is_from": "the Materials Project"}, {"formula": "CoAl", "space_group": "Pm-3m", "share_of_atoms": 0.4, "formation_energy_eV_per_atom": -0.537, "structure_is_from": "the Materials Project"}], "energy_above_that_mixture_meV_per_atom": 95}, "structure": {"cell": {"a": 3.81, "b": 10.537, "c": 6.772}, "sites": [["Y", "4c", 0, 0.4459, 0.25], ["Co", "8f", 0, 0.16, 0.0594], ["Al", "4c", 0, 0.7259, 0.25], ["C", "4a", 0, 0, 0]], "relaxed_in": "r²SCAN", "before_relaxation": {"source": "a calculated one from the Alexandria database", "space_group": "Cmcm", "cell": {"a": 3.812, "b": 10.648, "c": 6.846}, "sites": [["Y", "4c", 0, 0.4476, 0.25], ["Co", "8f", 0, 0.1603, 0.059], ["Al", "4c", 0, 0.7271, 0.25], ["C", "4a", 0, 0, 0]]}}, "notes_on_the_results": {"notes": ["Through its 4 C, Y shares edges with 4 Y, and corners with 4 Y (Y–C–Y 180°). That count leaves out Co and Al.", "The formation energy is relative to hcp Y (ferromagnetic in r²SCAN, unlike the real metal; the moments lower that metal by about 40 meV per Y atom), ferromagnetic fcc Co (lower in r²SCAN than its usual form), fcc Al and graphite.", "No lower state came from starting with parallel or opposed spins."]}, "run_times": {"relaxation_and_ground_state": ["The learned potential PET-OMat, first guess at the structure, which DFT may not use (10 atoms): 10 s on 4 vCPUs (Intel Xeon).", "r²SCAN single point, 9 runs (10 atoms): from 10 s (240 k-points, light settings) to 34 s (240 k-points, spin-polarised, light settings) on 4 vCPUs (AMD EPYC), summing to 3.0 min.", "r²SCAN single point, 3 runs (spin-polarised, light settings): from 9 s (10 atoms, 240 k-points) to 31 s (20 atoms, 144 k-points) on 16 vCPUs (AMD EPYC), summing to 52 s.", "r²SCAN relaxation, 2 runs (10 atoms): 11 s (300 k-points, 7 steps) and 13 s (750 k-points, 4 steps) on 16 vCPUs (AMD EPYC).", "r²SCAN single point with band energies (10 atoms, 320 k-points, bands at 286 k-points): 13 s on 16 vCPUs (AMD EPYC).", "Together these used 36 vCPU-minutes."]}}